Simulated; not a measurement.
{"material": "amorphous Al₆₁Ge₃₄B₅ oxide", "family": "silicate glasses and oxynitrides", "design": {"base": "Al", "second": "Ge", "second_percent": 34, "third": "B", "third_percent": 5, "fourth": null, "fourth_percent": 0, "nitrogen": 0}, "nominal_atomic_percent": {"Al": 22.85, "B": 1.87, "Ge": 12.73, "O": 62.55}, "method": "The learned potential PET-MAD-S 1.6 cooled 6 melts of about 99 atoms (starting temperature 3400 to 4200 K) at 95 to 120 K/ps, with its pressure corrected to DFT's, to 45% of their starting temperature, and then to 300 K in a few ps. r²SCAN+rVV10 then relaxed each glass's atoms and volume at 0 K. Springs kept the hot anions from pairing. So fast a quench leaves more disorder than a real glass has, and the composition may really crystallise or unmix. VASP then calculated the cells in r²SCAN+rVV10 at one k-point, without spin. A cell counts as relaxed if no force is over 0.15 eV/Å. A learned potential proposes how the ions follow a strain or a field, and directions in which it slides are pinned. That can leave one cell's modulus a fifth too high. The moduli are Voigt's averages, an upper bound. Neighbours are counted within 1.32 times the cation's usual distance to its three nearest anions, and their means are over the cations. The mean bond length averages each kind of bond's median. The formation energy is from the elements' crystals and molecules, whose runs had their own cutoff and k-meshes, with no correction. The electrons' responses are plain r²SCAN's. The spectrum is of independent electrons on a finer mesh, with the empty bands raised by HSE06's shift. Tauc's line is fitted where α is 30,000 to 200,000 per cm, and no gap is given where it ends well below the cells' lowest transitions. The index is at 633 nm, from ε∞ in a finite field, with that spectrum's dispersion.", "check_against_measurements": {"summary": "Against measurements on dense films and bulk glasses of oxides and oxynitrides, this method's mean error, and its root-mean-square error in a change, were: density 1% low and 5% (45 cases); Young's modulus 18% low and 21% (29 cases); index 1% high and 3% (34 cases); dielectric constant κ 3% low and 37% (76 cases); Tauc gap 13% low and 23% (31 cases, and 1 with no value). Over amorphous materials of all sorts, they were 1% high and 2% for 50 bond lengths, and 1% high and 13% for 53 coordination numbers. No formation energy or thermal conductivity was compared.", "properties": {"density": {"bar": "met", "least_change_taken_as_resolved": "12%"}, "Young's modulus": {"bar": "missed, with an error in a change of 21% (23% among films), against a bar of 11% and 64% for predicting no change", "least_change_taken_as_resolved": "26%"}, "refractive index": {"bar": "missed, with an error in a change of 4.1% among films, against a bar of 3.5% and 19% for predicting no change", "least_change_taken_as_resolved": "7%"}, "dielectric constant κ": {"bar": "missed, with an error in a change of 37% (45% among films), against a bar of 15% and 90% for predicting no change", "least_change_taken_as_resolved": "45%"}, "Tauc gap": {"bar": "missed, with an error in a change of 23%, against a bar of 9% and 39% for predicting no change", "least_change_taken_as_resolved": "26%"}, "mean bond length": {"bar": "missed, with an error in a change of 2.7% among films, against a bar of 2% and 22% for predicting no change", "least_change_taken_as_resolved": "4%"}, "mean coordination number": {"bar": "missed, with an error in a change of 13% (15% among films), against a bar of 10% and 69% for predicting no change", "least_change_taken_as_resolved": "17%"}}}, "density_g_per_cm3": {"mean": 3.676, "standard_error": 0.069, "cells": 6}, "youngs_modulus_gpa": {"mean": 113.559, "standard_error": 8.541, "cells": 6}, "refractive_index": {"mean": 1.71, "standard_error": 0.017, "cells": 4}, "static_dielectric_constant": {"mean": 9.126, "standard_error": 0.551, "cells": 4}, "tauc_gap_ev": {"mean": 4.78, "standard_error": 0.065, "cells": 4}, "mean_coordination": {"mean": 4.509, "standard_error": 0.056, "cells": 6}, "mean_bond_length_angstrom": {"mean": 1.791, "standard_error": 0.006, "cells": 6}, "formation_energy_ev_per_atom": {"mean": -2.604, "standard_error": 0.01, "cells": 6}, "reuss_lower_bound_on_youngs_modulus_gpa": 93.415, "neighbours": {"Al": {"O": {"number": 4.667, "median_distance_angstrom": 1.821}}, "B": {"O": {"number": 3.364, "median_distance_angstrom": 1.406}}, "Ge": {"O": {"number": 4.395, "median_distance_angstrom": 1.777}}, "O": {"Al": {"number": 1.698, "median_distance_angstrom": 1.821}, "B": {"number": 0.1, "median_distance_angstrom": 1.406}, "Ge": {"number": 0.9, "median_distance_angstrom": 1.777}}}, "spectrum": {"note": "Near and below the gap it includes the defect states that so fast a quench leaves.", "photon_energy_ev": [3.8, 4.3, 4.8, 5.3, 5.8, 6.3, 6.8, 7.3, 7.8], "epsilon_2": [0.0, 0.0, 0.021, 0.068, 0.243, 0.428, 0.684, 0.898, 1.08]}, "notes_on_the_results": {"remarks": ["HSE06's highest filled and lowest empty levels at Γ, which may be a defect's, lie 4.70, 4.81, 4.80, 4.51 eV apart in the cells. It puts the six levels on each side of the gap 1.31 eV further apart, on average, than r²SCAN does.", "Tauc's line is fitted to the cells' mean r²SCAN spectrum of independent electrons, raised by that much, where α is 30,000 to 200,000 cm⁻¹. α first reaches 10,000 cm⁻¹ at 5.35 eV and 100,000 cm⁻¹ at 6.60 eV.", "The cells' own indices are 1.751, 1.673, 1.695, 1.719, and those cells' mean density is 3.707 g/cm³."]}, "run_times": ["melt and quench on the learned potential PET-MAD-S 1.6 (with VASP's single points, to correct its pressure), 6 runs (96 to 104 atoms): 7,726 to 10,232 s each on 4 vCPUs (AMD EPYC).", "r²SCAN+rVV10 relaxation in VASP, 6 runs (96 to 104 atoms): 420 to 774 s each on 16 vCPUs (AMD EPYC, Intel Xeon).", "r²SCAN response to a field in VASP, 4 runs (96 to 104 atoms): 414 to 2,269 s each on 16 vCPUs (AMD EPYC, Intel Xeon).", "r²SCAN+rVV10 force constants in VASP, 4 runs (96 to 104 atoms): 928 to 1,164 s each on 16 vCPUs (AMD EPYC).", "r²SCAN+rVV10 elastic constants in VASP, 6 runs (96 to 104 atoms): 1,244 to 1,826 s each on 16 vCPUs (AMD EPYC, Intel Xeon).", "HSE06 levels in VASP, 4 runs (96 to 104 atoms): 101 to 277 s each on 16 vCPUs (AMD EPYC, Intel Xeon).", "r²SCAN optical spectrum in VASP, 4 runs (96 to 104 atoms): 363 to 626 s each on 16 vCPUs (AMD EPYC, Intel Xeon)."]}